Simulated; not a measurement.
{"formula": "Mg3Sb2", "space_group": "P-3m1", "property": "point defect", "of": {"defect": "O on Sb's site"}, "method": {"name": "HSE06 supercell at one k-point, with the atoms held where r²SCAN+rVV10 left them after a search in PBEsol, and corrected for its size", "program": "VASP 6.6.1, with our DFT code for the band gap and the permittivities, and pydefect 0.10.1 for the correction", "known_error": "Twenty donors' levels were 0.13 eV from measured ones on average, but the eight deeper than 0.1 eV were 0.3 off and the worst 1.2."}, "notes": ["Charges from +1 to −1 were calculated, in a supercell of 50 atoms whose images lie 10.7 Å apart. There, at one mean-value k-point, away from Γ, VASP relaxed twelve defect structures with PBEsol, and then, with r²SCAN+rVV10, the best at each charge that the defect held. A relaxation stops, often at its first step in the second functional, once it is predicted to gain under 4 meV more in the first or 8 meV in the second, and that gain is counted. One that runs out of steps may have up to 50 meV left. The size correction (after Kumagai and Oba) uses a static permittivity of 25 to 27 by axis.", "Only the nearest neighbours are listed, so longer bonds may be left out.", "A shallow level's depth isn't the hybrid's own, since the model takes its mass and permittivity from the study in r²SCAN.", "The remaining notes are on the crystal's structure and ground state.", "A real form can lie above another if it is made at high pressure or temperature. DFT can also misrank two forms, as r²SCAN puts rutile above anatase, and hcp Co above bcc.", "Without spin–orbit coupling, a narrow gap in r²SCAN+rVV10 of a compound of Sb, Te, Hg or Tl can be too wide as well as too narrow.", "With spin–orbit coupling a gap in r²SCAN+rVV10 is usually too narrow, so it needn't be nearer the real one than the gap without."], "caution": "Some of these results are doubtful; see the notes after them.", "structure": {"cell": {"a": 4.554, "c": 7.216}, "sites": [["Mg", "1a", 0, 0, 0], ["Mg", "2d", "1/3", "2/3", 0.3666], ["Sb", "2d", "1/3", "2/3", 0.7721]], "relaxed_in": "r²SCAN+rVV10", "starting_structure": "a measured one from the Crystallography Open Database"}, "values": {"host_band_gap_eV": 0.62, "stable_charges": [1, 0], "transition_levels": [{"charges": "+1/0", "above_valence_band_eV": 0.62, "below_conduction_band_eV": 0.0, "kind": "shallow donor"}]}, "ground_state": {"method": "r²SCAN+rVV10", "program": "our DFT code", "energy_above_hull_meV_per_atom": 7, "magnetic_order": "none"}, "notes_on_the_results": {"notes": ["VASP then ran HSE06 on three of the defect's structures and on the perfect cell, with the atoms held. Those are the states that were stable in r²SCAN or might become so, and the hybrid hasn't tested any other charge. The valence-band top is the perfect cell's highest level, moved by r²SCAN's step from its k-point to the true top, and the gap of 0.6 eV is HSE06's by our DFT code. These values leave out spin–orbit coupling, which narrows the ground state's gap by 0.12 eV.", "As the Fermi level rises through the gap, the defect's charge goes from +1 to 0. (+1/0) is shallow: no deeper state of its electron was found, and a hydrogen-like model with a calculated band mass of 0.22 free-electron masses binds it by under 0.01 eV. No negative state was found to be stable in the gap (though the crossing (+1/−1) lies only 0.12 eV inside the conduction band).", "Counting from the valence-band top, the study from r²SCAN+rVV10's energies, in the same gap, has (+1/0) shallow, under 0.01 eV from the conduction-band bottom by a hydrogen-like model.", "At a charge of +1, it has 4 Mg at 2.04 Å, where Sb had 7 Mg at 2.81 to 3.10 Å (of which 3 Mg are now 4.26 to 4.32 Å away), and lies 1.2 Å off the site.", "In HSE06 some of the charge is in a band at a charge of 0, so that state is left out.", "These further numbers aren't settled. A state at a charge of 0 isn't counted, since some of the charge is in a band. If it is counted, then by HSE06's own states, at +1, 0 and −1, (+1/0) lies 0.06 eV inside the conduction band. The energy of so spread an electron depends on the cell. At its one k-point, the perfect crystal's lowest empty level lies 0.24 eV above the conduction-band bottom, and the electron gains up to 0.10 eV by exchange with itself.", "The remaining notes are on the crystal's structure and ground state.", "The crystal lies 7 meV per atom above another structure of this formula, one from the Materials Project in space group Ia-3."]}, "run_times": {"this_property": ["Our DFT code, r²SCAN single point, 2 runs (5 atoms): 3 s (100 k-points) and 4 s (320 k-points) on 4 vCPUs (AMD EPYC).", "Our DFT code, r²SCAN single point with band energies, 4 runs (5 atoms): from 4 s (240 k-points, bands at 12 k-points) to 7 s (240 k-points, bands at 118 k-points) on 4 vCPUs (AMD EPYC), summing to 23 s.", "Our DFT code, HSE06 single point with band energies (5 atoms, 144 k-points, bands at 2 k-points): 33 s on 16 vCPUs (AMD EPYC).", "Our DFT code, r²SCAN DFPT Γ-point phonons, permittivity and Born charges with their ground state (5 atoms, 144 k-points, 1,152-point k-mesh for the density and further k-points of its own for the field's response): 46 s on 16 vCPUs (AMD EPYC).", "pydefect, finite-size charge corrections, 13 runs: 2 to 3 s each on 4 vCPUs, summing to 33 s.", "Its runs, timed or not, include those on the perfect crystal, and the semilocal search for the defect's structures."]}}